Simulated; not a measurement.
{"formula": "Bi2NiScO6", "space_group": "Pc", "property": "band gap", "method": {"name": "HSE06, without phonons or spin–orbit coupling, but for the values that name the coupling", "program": "dft", "known_error": "In our tests on 44 magnetic insulators of 3d metals, HSE06 missed the measured gap, mostly an edge of absorption, by 0.7 eV on average, and was usually too wide."}, "notes": ["HSE06's band edges were sought on its k-mesh, at points where the ground state's bands lie at or near their edges, and where its own levels pointed to a narrower gap. So a place that symmetry doesn't fix is usually taken from those bands, and is only rough.", "HSE06 can hold up moments and open a false gap in a compound that is really a metal, as many with one d electron or a mixed valence are.", "That is with the moments along c, and is only an estimate, since a magnet's band edges may be other states in the two methods.", "Coordinates of k are in the reciprocal axes of the conventional cell.", "The remaining notes are on the crystal's structure and ground state.", "r²SCAN+U can choose the wrong magnetic order, or give one to a crystal that really has none."], "structure": {"cell": {"a": 5.439, "b": 5.808, "c": 9.57, "beta": 124.55}, "sites": [["Bi", "2a", 0, 0.1926, 0], ["Bi", "2a", 0.4558, 0.2934, 0.4772], ["Ni", "2a", 0.7171, 0.255, 0.2279], ["Sc", "2a", 0.2192, 0.2488, 0.7326], ["O", "2a", 0.0838, 0.0745, 0.269], ["O", "2a", 0.3388, 0.4399, 0.1768], ["O", "2a", 0.4477, 0.0374, 0.6558], ["O", "2a", 0.5966, 0.2895, 0.9811], ["O", "2a", 0.8481, 0.1955, 0.4745], ["O", "2a", 0.9465, 0.4209, 0.7888]], "relaxed_in": "r²SCAN+U (U = 2.4 eV on Ni)", "starting_structure": "a calculated one from the Alexandria database"}, "values": {"band_gap_eV": 1.04, "gap_type": "indirect, but nearly direct", "valence_top_at": "near k = (0.39, 0.18, −0.76)", "conduction_bottom_at": "near k = (0.45, 0.17, −0.62)", "least_direct_gap_eV": 1.06, "least_direct_gap_at": "near k = (0.42, 0.21, −0.71)", "band_gap_with_spin_orbit_eV": 1.04, "sizes_of_the_largest_moments_within_atomic_spheres_μB": {"Ni": 1.72, "O": 0.2}}, "ground_state": {"method": "r²SCAN+U", "program": "dft", "energy_above_hull_meV_per_atom": 85, "band_gap_eV": 0.38, "band_gap_with_spin_orbit_eV": 0.38, "magnetic_order": "antiferromagnetic"}, "notes_on_the_results": {"notes": ["At their nearest, the two edges' k-points lie 0.17 Å⁻¹ apart.", "Spin–orbit coupling doesn't change the gap in r²SCAN+U on this structure, and so is taken not to change HSE06's.", "The coupling changes the ground state's gap by at most a third, and on average narrows its direct gaps by under a third of the least one, so the bands are taken not to be inverted by it.", "The remaining notes are on the crystal's structure and ground state.", "The crystal's relaxation began in space group P2_1/c with 20 atoms in the primitive cell, and didn't keep that symmetry.", "Against the structure on which the magnetic orders were first compared, the lowest one's relaxation shifts atoms by up to 0.21 Å."]}, "run_times": {"this_property": ["HSE06 single point with band energies (20 atoms, 36 k-points, bands at 12 k-points, spin-polarised): 1.8 min on 16 vCPUs (AMD EPYC)."]}}